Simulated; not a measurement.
{"formula": "Ag2Cr2SbS6", "space_group": "C2/m", "property": "dielectric response", "method": {"name": "r²SCAN finite displacements for the vibrations and the Born charges, by forces and Berry phases, and HSE06 perturbation theory for the electronic permittivity, at 0 K, in its magnetic order", "program": "dft", "known_error": "In our tests of this method on magnetic insulators in which HSE06 gave a value, most of them with a U, the electronic permittivity was typically 5% from the measured one (12 crystals, whose mean errors reached 10%), and the static one typically 7% (15, many measured at room temperature, whose mean errors reached 21%)."}, "notes": ["Perturbation theory here doesn't take r²SCAN with spin, so the electronic permittivity is HSE06's, on the same structure.", "The indices and the reflectance, at normal incidence, hold well below the gap and above the vibrations, and the polarisability is by Clausius and Mossotti's relation. A single permittivity is a mean over directions, and the single index and the reflectance follow from the mean electronic permittivity. The principal indices are listed lowest first, and the birefringence is their spread.", "Tensors have x along a and y in the plane of a and b, and a Born tensor is that of the atom at its site's listed position, with a row for each direction of the field. An element's sites are numbered in the structure's order.", "The listed frequencies are harmonic, at Γ and transverse, with each degenerate set given once. Stability away from Γ wasn't calculated.", "The values leave out spin–orbit coupling.", "The remaining notes are on the crystal's structure and ground state.", "r²SCAN can choose the wrong magnetic order, or give one to a crystal that really has none."], "caution": "Some of these results are doubtful; see the notes after them.", "values": {"static_permittivity": 10.6, "electronic_permittivity": 7.26, "ionic_permittivity": 3.3, "refractive_index": 2.69, "principal_refractive_indices": [2.416, 2.794, 2.854], "birefringence": 0.438, "reflectance_below_the_gap": 0.21, "electronic_polarisability_Å3_per_formula_unit": 40.3, "static_permittivity_tensor": [[13.2, 0, -0.75], [0, 12.1, 0], [-0.75, 0, 6.44]], "electronic_permittivity_tensor": [[8.14, 0, -0.1], [0, 7.8, 0], [-0.1, 0, 5.84]], "born_charges_e": [{"site": "Ag", "mean": 0.52, "tensor": [[0.34, 0, -0.03], [0, 0.24, 0], [0.02, 0, 0.97]]}, {"site": "Cr", "mean": 1.75, "tensor": [[2.24, 0, -0.07], [0, 2.47, 0], [0.37, 0, 0.54]]}, {"site": "Sb", "mean": 4.69, "tensor": [[6.09, 0, -0.17], [0, 6.05, 0], [-1.03, 0, 1.91]]}, {"site": "S1", "mean": -1.55, "tensor": [[-1.92, 0, 0.18], [0, -2.06, 0], [-0.03, 0, -0.66]]}, {"site": "S2", "mean": -1.53, "tensor": [[-1.85, 0.05, 0], [0.01, -1.84, 0.13], [0.08, 0.2, -0.9]]}], "infrared_active_frequencies_cm-1": [51, 53, 99, 143, 166, 186, 195, 254, 261, 278, 300, 309, 319, 333, 391], "permittivity_that_each_adds": [0.0, 0.04, 0.11, 0.84, 0.64, 0.18, 0.11, 0.14, 0.33, 0.0, 0.11, 0.41, 0.31, 0.0, 0.07], "other_optical_frequencies_cm-1": [28, 36, 124, 169, 233, 236, 243, 245, 261, 270, 290, 303, 309, 371, 371], "highest_polar_longitudinal_frequency_cm-1": 398}, "structure": {"cell": {"a": 6.295, "b": 10.868, "c": 7.588, "beta": 105.7}, "sites": [["Ag", "4g", 0, 0.1767, 0], ["Cr", "4h", 0, 0.3398, 0.5], ["Sb", "2c", 0, 0, 0.5], ["S", "4i", 0.4135, 0, 0.6821], ["S", "8j", 0.1228, 0.1801, 0.3216]], "relaxed_in": "r²SCAN", "starting_structure": "a calculated one from the Alexandria database"}, "ground_state": {"method": "r²SCAN", "program": "dft", "energy_above_hull_meV_per_atom": 49, "magnetic_order": "antiferromagnetic"}, "notes_on_the_results": {"notes": ["Of the 3.30 that the ions add to the mean permittivity, 0.84 comes from the vibration at 143 cm⁻¹ (kinetic energy 42% Sb, 32% S, 16% Ag and 10% Cr), 0.64 from that at 166 cm⁻¹ (58% Sb, 25% S and 17% Cr) and 0.41 from that at 309 cm⁻¹ (52% Cr and 48% S). The lowest vibration that adds 0.1 or more is at 99 cm⁻¹ (55% Sb, 29% S and 10% Cr), and adds 0.11. The polar vibrations' mean frequency, weighted by what each adds and taken over inverse squares, is 181 cm⁻¹. That leaves out those under 99 cm⁻¹, which together add only 0.04.", "The lowest optical vibration's kinetic energy is 99% Ag, and the highest one's 66% S and 24% Cr.", "Where the gap without exact exchange is narrow or closed, as it is here, HSE06's electronic permittivity can be far off.", "Whether it has a gap depends on its magnetic state, since it is a metal in at least one other that was tried.", "The structure's symmetry forbids piezoelectricity.", "For comparison, the crystal was relaxed again and calculated wholly in PBEsol, with a U of 2.8 eV on Cr. Its volume there is 1.6% smaller. Its gap on the k-mesh is then 0.38 eV. That gives a mean electronic permittivity of 9.55 and a static one of 12.4, with the lowest vibration at 15 cm⁻¹. That relaxation, and any run in PBEsol with phonons or Berry phases, count in this record's times, but not in its values.", "The remaining notes are on the crystal's structure and ground state.", "Without a U, the gap in r²SCAN of a compound with moments on an open d shell can be several times too narrow."]}, "run_times": {"this_property": ["r²SCAN finite-difference Γ-point phonons with their ground state (22 atoms, 80 k-points, spin-polarised): 28 min on 16 vCPUs (Intel Xeon).", "r²SCAN single point with Berry-phase polarisation, 21 runs (22 atoms, 108 k-points, spin-polarised): 41 s to 2.8 min each on 16 vCPUs, summing to 32 min.", "HSE06 single point (22 atoms, 24 k-points, spin-polarised): 2.2 min on 16 vCPUs (Intel Xeon).", "HSE06 DFPT permittivity and Born charges with their ground state (22 atoms, 24 k-points, further k-points of its own for the field's response, spin-polarised): 38 min on 32 vCPUs (Intel Xeon).", "PBEsol+U single point, 12 runs (22 atoms, spin-polarised): from 14 s (12 k-points, light settings) to 38 s (24 k-points) on 4 vCPUs (AMD EPYC), summing to 4.7 min.", "PBEsol+U single point, 2 runs (22 atoms, spin-polarised): 23 s (96 k-points) and 24 s (80 k-points) on 16 vCPUs (AMD EPYC).", "PBEsol+U search for the lowest filling of the orbitals, 2 runs (22 atoms, 9 k-points, spin-polarised, light settings): 15 to 16 s each on 4 vCPUs (AMD EPYC).", "PBEsol+U relaxation (22 atoms, 45 k-points, spin-polarised, 6 steps): 30 s on 16 vCPUs (AMD EPYC).", "PBEsol+U single point with band energies, 3 runs (22 atoms, 80 k-points, spin-polarised): from 22 s (bands at 15 k-points) to 66 s (bands at 106 k-points) on 16 vCPUs, summing to 2.2 min.", "PBEsol+U DFPT Γ-point phonons, permittivity and Born charges with their ground state (22 atoms, 80 k-points, further k-points of its own for the field's response, spin-polarised): 11 min on 16 vCPUs (Intel Xeon).", "Together these used 41 vCPU-hours."]}}